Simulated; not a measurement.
{"formula": "AgAuZn2", "space_group": "Fm-3m", "property": "Seebeck coefficient against doping and temperature", "of": {"carriers": "electrons"}, "method": {"name": "Boltzmann equation at a constant relaxation time, on r²SCAN's bands with spin–orbit coupling", "program": "The DFT code and BoltzTraP2 26.3.1", "known_error": "In our tests on six undoped semimetals at 300 K, it had the wrong sign in four, and missed the measured coefficients by 9 to 177 μV/K. In later tests with the DFT code on ScAs and WSi₂, whose bands overlap by over 1 eV, it had the right signs, and missed their small coefficients by up to 7 μV/K. Our only test on a doped crystal whose bands overlap by over 0.1 eV in r²SCAN was Cu₃SbSe₄, which is really a semiconductor, and there it missed measured coefficients by up to 340 μV/K."}, "notes": ["Each mass is that of one parabolic band with as many electrons and the same conductivity or Seebeck coefficient. Those are of the electrons alone, and count the undoped crystal's own among them. The Seebeck mass is null where no such band was found.", "While one sign of carrier conducts, the coefficient depends on how the relaxation time changes with energy, and not on its length. The second set of values has scattering in proportion to the density of states, which in doped crystals missed measurements by more, nearly always falling short, and sometimes had the wrong sign. Among undoped semimetals it had the measured sign in CoSi, NbP, NbAs, TaAs and ScAs, but on r²SCAN's bands not in Fe₂VAl.", "Doping only moves the Fermi level in the static crystal's bands, which is crude at 10²¹ per cm³. Phonon drag and polarons are left out, and whether the crystal can be so doped or so heated isn't calculated."], "caution": "Some of these results are doubtful; see the notes after them.", "values": {"seebeck_coefficient_microvolt_per_K": null}, "structure": {"cell": {"a": 6.283}, "sites": [["Ag", "4a", 0, 0, 0], ["Au", "4b", 0.5, 0.5, 0.5], ["Zn", "8c", 0.25, 0.25, 0.25]], "relaxed_in": "r²SCAN", "starting_structure": "a measured one from the Crystallography Open Database"}, "ground_state": {"method": "r²SCAN", "program": "dft", "energy_above_hull_meV_per_atom": 0, "magnetic_order": "none"}, "notes_on_the_results": {"notes": ["The interpolation misses further points by about 13 meV, which is more than our check allows. So the figures are only a guide, and aren't counted as this crystal's values.", "The undoped crystal's own electrons and holes change the coefficient by 10 μV/K or more up to 10²¹ per cm³ at 300 K, up to 10²¹ at 600 K and up to 10²¹ at 900 K, and the second set's often at heavier doping and lower temperature too. Those values, of which some even have their sign reversed, hang on the overlap, and on giving electrons and holes the same relaxation time. r²SCAN can close a real gap.", "The bands have an overlap of 5.21 eV, against an overlap of 6.17 eV without spin–orbit coupling. A narrow gap or an overlap can change much with the method, and these results with it.", "Within 0.3 eV of their bottom, the conduction bands have minima at W (6 valleys). Valleys with a barrier of under 15 meV between them count as one.", "BoltzTraP2 interpolated the bands from 706 k-points that symmetry leaves distinct, and misses further points in and around the overlap by about 13 meV.", "If the real crystal has a gap, even HSE06 may leave it too narrow or closed, since the structure was relaxed without one, which can move the bonds that set it.", "The undoped values hang on the overlap, and the coefficient above all on the assumption that electrons and holes have the same relaxation time. At 900 K the two sets disagree even in its sign, so the bands alone don't settle it.", "No doping that was calculated gives the coefficient the carriers' own sign, so they have no power factor.", "The remaining notes are on the crystal's structure and ground state.", "Learned potentials relaxed some other structures of this formula and put them higher, and DFT didn't calculate them, so one may still be lower."]}, "run_times": {"this_property": ["r²SCAN+SOC single point with band energies (4 atoms, 1,024 k-points, bands at 35 k-points): 15 s on 4 vCPUs (AMD EPYC).", "r²SCAN+SOC single point with band energies, 3 runs (4 atoms, 1,024 k-points): from 12 s (bands at 254 k-points) to 14 s (bands at 257 k-points) on 16 vCPUs (AMD EPYC), summing to 39 s.", "BoltzTraP2, band interpolation and Boltzmann transport (4 atoms, 7 bands, 706 irreducible k-points): 47 s on 4 vCPUs (AMD EPYC).", "BoltzTraP2, band interpolation and search for valleys (4 atoms, 7 bands, 706 irreducible k-points): 38 s on 4 vCPUs (AMD EPYC).", "Together these used 17 vCPU-minutes."]}}